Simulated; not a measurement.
{"formula": "Ca2NiC2", "space_group": "C2/c", "property": "optical response and colour of a metal", "method": {"name": "r²SCAN", "program": "dft", "known_error": "In our tests on 21 metals, its reflectance near 633 nm missed the measured one by 4 percentage points in the median, but by 19 to 28 in copper, TiN and AuAl₂, and in an earlier test by 38 in VN."}, "notes": ["The spectrum is that of independent particles, without local fields or spin–orbit coupling. The free electrons' damping isn't calculated, but taken as 0.1 eV. The transitions between bands are smeared by 0.1 eV, and their lifetimes, which would smooth peaks and dips, are left out.", "A reflectance is a flat surface's at normal incidence, and the colour is that of its mirror reflection in daylight. They and ε are means over polarisations. The film is free-standing and has that mean ε, and the sunlight is AM1.5G. The sphere is far smaller than the wavelength, and a value for a range is a mean over photon energy. The dip is the lowest clear local minimum from 390 to 750 nm, and its place is only rough.", "The lowest plasmon is taken as the first energy at which ε₁ rises through zero with an ε₂ under 2, or under 5 if that zero is sharp. The strongest peak of energy loss can lie far higher. Over 8 eV ε₁ often grazes zero, so the plasmon can be many eV wide, and another zero could have counted. Its energy hasn't been tested against measurement."], "structure": {"cell": {"a": 12.393, "b": 4.494, "c": 7.703, "beta": 127.25}, "sites": [["Ca", "8f", 0.1336, 0.229, 0.2151], ["Ni", "4e", 0, 0.7187, 0.25], ["C", "8f", 0.1832, 0.2686, 0.9311]], "relaxed_in": "r²SCAN", "starting_structure": "a calculated one from the Alexandria database"}, "values": {"unscreened_plasma_energy_of_free_electrons_eV": 3.03, "least_unscreened_plasma_energy_over_polarisations_eV": 1.66, "polarisation_of_plasmon_and_onset": "in the direction in which the crystal conducts best", "lowest_plasmon_eV": 10.02, "interband_onset_eV": null, "reflectance_percent": {"450 nm": 35, "550 nm": 33, "633 nm": 26, "650 nm": 25}, "permittivity_at_633_nm": {"ε1": 4.8, "ε2": 3.4}, "dip_in_reflectance": {"wavelength_nm": 660, "reflectance_percent": 25}, "interband_ε2": {"0.5 eV": 26, "0.75 eV": 13, "1 eV": 6.7, "1.25 eV": 4.9, "1.5 eV": 2.9, "2 eV": 3.7, "3 eV": 5.7, "5 eV": 4.1}, "colour_CIELAB": {"L*": 63, "a*": -4, "b*": -4, "C*": 6}, "sunlight_absorbed_by_an_opaque_piece_percent": 60, "daylight_through_a_10_nm_film_percent": 53, "width_of_hyperbolic_range_eV": 0.19, "absorption_of_a_small_sphere_in_water_um2_per_um3": {"400 to 700 nm": 19, "700 to 1350 nm": 12}, "mean_interband_ε2_from_800_to_2500_nm": 9.0}, "ground_state": {"method": "r²SCAN", "program": "dft", "energy_above_hull_meV_per_atom": 58, "magnetic_order": "none"}, "notes_on_the_results": {"notes": ["The free electrons' plasma energy is 3.03 eV (4.7 nearly perpendicular to the bc plane, 1.8 at 3° from c and 1.7 along b). The plasmon is given for light polarised in the direction in which the crystal conducts best. That polarisation's ε₁ first rises through zero at 1.94 eV, but with an ε₂ of 6.1 that is too damped to count as a plasmon. The lowest zero that is sharp, or has little loss, is the plasmon at 10.02 eV.", "Up to 8 eV, the mean ε₂ of the transitions between bands has local peaks of 7.4 at 2.4 eV and 4.4 at 5.5 eV. For light polarised in the direction in which the crystal conducts best, the ε₂ of the transitions between bands is already over 1 at 0.3 eV, the lowest energy that is looked at, so no onset is given. A clear window, in which it stays under 1 just above the plasmon, is looked for only where the plasmon lies under 5 eV.", "At 633 nm, by axis, ε is 0.11 + 6.4i perpendicular to the bc plane, 6.9 + 1.8i along c and 7.3 + 1.9i along b. Depending on the polarisation, the reflectance runs from 21 to 34%, a contrast of 13 points.", "Between 0.5 and 5 eV, a small sphere of it in water absorbs with its most prominent peak at 4.10 eV, where its cross-section for each volume is 60 μm² per μm³ and ε is −0.83 + 4.3i for the polarisation that absorbs most. The sphere's plasmon needs ε₁ near −3.5 and a small ε₂.", "From 1.51 eV to 1.70 eV the crystal is hyperbolic: ε₁ is negative for one polarisation and positive for another, and in both larger in size than ε₂. The loss matters least at 1.58 eV, where ε is −7.4 + 4.7i nearly perpendicular to the bc plane and 3.0 + 1.9i along b. Its lower end is set by the positive ε₁, and just beyond it ε is 2.2 + 2.3i along b. Its upper end is set by the negative ε₁, and just beyond it ε is −4.4 + 4.5i nearly perpendicular to the bc plane."]}, "run_times": {"this_property": ["r²SCAN single point with independent-particle optics (10 atoms, 360 k-points, 128 bands, k·p interpolation between the k-points): 44 s on 16 vCPUs (AMD EPYC)."]}}